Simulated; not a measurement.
{"formula": "HgIn2S4", "space_group": "Fd-3m", "property": "relaxed structure and ground state", "method": {"name": "BEEF-vdW", "program": "VASP 6.6.1", "in_general": "The crystal is relaxed with density functional theory in VASP, a plane-wave PAW code, using BEEF-vdW, a nonlocal van der Waals functional that was trained on molecules, solids and surfaces, with spin. DFT starts from a learned potential's guess (PET-MAD or PET-OMat) where that lies near the starting structure, and from the starting structure too where the guess goes far. A few collinear magnetic orders are tried wherever a moment survives, and the relaxation keeps the starting symmetry unless such an order lowers it. All this is at 0 K, for perfectly ordered crystals, without zero-point energy, spin–orbit coupling or a Hubbard U. VASP gives the energies, forces and stresses, and our own optimiser moves the atoms and the cell, with the stress corrected for the finite cutoff."}, "structure": {"origin_choice": 2, "cell": {"a": 11.119}, "sites": [["Hg", "8a", 0.125, 0.125, 0.125], ["In", "16d", 0.5, 0.5, 0.5], ["S", "32e", 0.2608, 0.2608, 0.2608]], "relaxed_in": "BEEF-vdW", "starting_structure": "a measured one from the Crystallography Open Database", "before_relaxation": {"space_group": "Fd-3m", "origin_choice": 2, "cell": {"a": 10.812}, "sites": [["Hg", "8a", 0.125, 0.125, 0.125], ["In", "16d", 0.5, 0.5, 0.5], ["S", "32e", 0.263, 0.263, 0.263]]}}, "values": {"volume_Å3_per_atom": 24.54, "density_g_per_cm3": 5.4, "formation_energy_eV_per_atom": -0.43, "band_gap_eV": 0.33, "least_direct_gap_eV": 0.53, "magnetic_order": "none"}, "measured": ["Measured at an unlisted temperature: a = 10.812 Å (Hahn and Klingler, Zeitschrift für anorganische und allgemeine Chemie, 1950; COD 9012324). The relaxed volume is 8.8% larger. In the measured cell, the relaxed fractional coordinates put every atom within 0.05 Å of its measured place."], "notes_on_the_results": {"notes": ["Relaxed HgIn₂S₄: space group Fd-3m, 14 atoms in the primitive cell, 24.54 Å³ per atom, 5.40 g/cm³", "Neighbours: Hg has 4 S at 2.62 Å [HgS₄ tetrahedron]. In has 6 S at 2.66 Å [InS₆ octahedron, angles 85 to 95°]. S has 1 Hg at 2.62 Å and 3 In at 2.66 Å. The shortest In–In distance is 3.93 Å.", "Formation energy: −0.430 eV per atom, from fcc Hg (space group Fm-3m, not its usual form; BEEF-vdW hardly binds mercury, so this is a much expanded insulator, and not the metal), tetragonal In (space group I4/mmm) and orthorhombic S₈ (space group Fddd).", "Magnetism: no moments survive from a start with parallel spins.", "Band gap (BEEF-vdW): 0.33 eV, indirect, from a point near k = (0.57, 0.57, 0) to Γ. The least direct gap is 0.53 eV, at Γ. Here k is in the reciprocal axes of the conventional cell."]}, "run_times": {"this_calculation": ["VASP, BEEF-vdW single point, 2 runs (14 atoms): 84 s (16 k-points, spin-polarised, light settings) and 1.7 min (4×4×4 k-mesh) on 16 vCPUs.", "The learned potential PET-OMat, finite-difference Hessian to precondition DFT's relaxation (14 atoms): 11 s on 4 vCPUs (AMD EPYC).", "VASP, BEEF-vdW relaxation (14 atoms, 3×3×3 k-mesh, 3 steps): 2.9 min on 16 vCPUs (AMD EPYC).", "VASP, BEEF-vdW single point with band energies (14 atoms, 4×4×4 k-mesh, bands at 42 k-points): 8.5 min on 16 vCPUs (AMD EPYC).", "Together these used 3.9 vCPU-hours."]}}